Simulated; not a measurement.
{"formula": "Al3C", "space_group": "R-3m", "property": "optical response and colour of a metal", "method": {"name": "r²SCAN", "program": "dft", "known_error": "In our tests on 21 metals, its reflectance near 633 nm missed the measured one by 4 percentage points in the median, but by 19 to 28 in copper, TiN and AuAl₂, and in an earlier test by 38 in VN."}, "notes": ["The spectrum is that of independent particles, without local fields or spin–orbit coupling. The free electrons' damping isn't calculated, but taken as 0.1 eV. The transitions between bands are smeared by 0.1 eV, and their lifetimes, which would smooth peaks and dips, are left out.", "The lowest plasmon is taken as the first energy at which ε₁ rises through zero with an ε₂ under 2, or under 5 if that zero is sharp. The strongest peak of energy loss can lie far higher."], "structure": {"cell": {"a": 3.049, "c": 19.886}, "sites": [["Al", "3a", 0, 0, 0], ["Al", "6c", 0, 0, 0.219], ["C", "3b", 0, 0, 0.5]], "relaxed_in": "r²SCAN", "starting_structure": "a calculated one from the Alexandria database"}, "values": {"unscreened_plasma_energy_of_free_electrons_eV": 6.94, "least_unscreened_plasma_energy_over_polarisations_eV": 5.42, "polarisation_of_plasmon_and_onset": "across c", "lowest_plasmon_eV": 6.91, "interband_onset_eV": null, "reflectance_percent": {"450 nm": 59, "550 nm": 61, "633 nm": 60, "650 nm": 60}, "permittivity_at_633_nm": {"ε1": -5.9, "ε2": 19}, "dip_in_reflectance": {"wavelength_nm": 420, "reflectance_percent": 58}, "interband_ε2": {"0.5 eV": 29, "0.75 eV": 28, "1 eV": 21, "1.25 eV": 14, "1.5 eV": 17, "2 eV": 18, "3 eV": 20, "5 eV": 5.5}, "plasmonic_quality_−ε1/ε2_at_633_nm": 0.31, "colour_CIELAB": {"L*": 82, "a*": -1, "b*": 1, "C*": 2}, "sunlight_absorbed_by_an_opaque_piece_percent": 34, "daylight_through_a_10_nm_film_percent": 22, "width_of_hyperbolic_range_eV": 0.0, "absorption_of_a_small_sphere_in_water_um2_per_um3": {"400 to 700 nm": 14, "700 to 1350 nm": 5.3}, "mean_interband_ε2_from_800_to_2500_nm": 21}, "ground_state": {"method": "r²SCAN", "program": "dft", "energy_above_hull_meV_per_atom": 119, "magnetic_order": "none"}, "notes_on_the_results": {"notes": ["A reflectance is a flat surface's at normal incidence, and the colour is that of its mirror reflection in daylight. They and ε are means over polarisations. The film is free-standing, and the sunlight is AM1.5G. The sphere is far smaller than the wavelength, and a value for a range is a mean over photon energy. The dip is the lowest clear local minimum from 390 to 750 nm, and its place is only rough.", "The crystal is so anisotropic that the film is calculated from the whole tensor of ε, and not from its mean. The film's value is the daylight that passes through flat grains which are much wider than the wavelength, averaged over all their orientations, for unpolarised light that falls face on. A single crystal 10 nm thick would pass 20 to 26%, depending on its orientation. A film whose grains are far smaller than its thickness would pass 24%, by Bruggeman's effective medium. We haven't tested either model of the grains against a measured film, and grains of a size between them can give a value outside both.", "The free electrons' plasma energy is 6.94 eV (7.6 across c and 5.4 along c). The plasmon is given for light polarised across c, where the crystal conducts best. That polarisation's ε₁ first rises through zero at 6.24 eV, but with an ε₂ of 4.2 that is too damped to count as a plasmon. With such a loss a zero counts only if its width is under a fifth of its energy, and this one's width is more than that energy. The lowest zero that is sharp, or has little loss, is the plasmon at 6.91 eV. By axis, the lowest plasmons are: 6.91 eV (a zero at 6.24 eV is too damped) across c and none under 8 eV (a zero at 1.27 eV is too damped) along c.", "Up to 8 eV, the mean ε₂ of the transitions between bands has local peaks of 20 at 1.7 eV and 20 at 3.0 eV. For light polarised across c, the ε₂ of the transitions between bands is already over 1 at 0.3 eV, the lowest energy that is looked at, so no onset is given. A clear window, in which it stays under 1 just above the plasmon, is looked for only where the plasmon lies under 5 eV.", "At 633 nm, by axis, ε is −14 + 22i across c and 9.8 + 14i along c. Depending on the polarisation, it reflects 69% across c and 43% along c, a contrast of 26 points.", "The absorption of a small sphere of it in water has no strong, clear peak between 0.5 and 5 eV, but rises to 89 μm² per μm³ by 5 eV. The sphere's plasmon needs ε₁ near −3.5 and a small ε₂.", "From 1.28 eV to 3.01 eV, ε₁ is negative for one polarisation and positive for another, and that is the widest of several such stretches. But to count as hyperbolic it has to be larger in size than ε₂ in both, and no such range is 0.05 eV wide. Within that stretch it comes nearest at 2.24 eV, where ε is −14 + 15i across c and 13 + 13i along c."]}, "run_times": {"this_property": ["r²SCAN single point with independent-particle optics (4 atoms, 1,372 k-points, 18 empty bands): 3.6 min on 4 vCPUs (AMD EPYC)."]}}